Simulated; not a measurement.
{"formula": "SnB2O3F2", "space_group": "P31m", "property": "point defect", "of": {"defect": "Sb on Sn's site"}, "method": {"name": "r²SCAN+rVV10 supercell at one k-point, searched from several starting structures in PBEsol, relaxed in VASP, given its energies by single points in our DFT code, corrected for its size, and set against HSE06's band edges", "program": "VASP 6.6.1 for the supercells' structures, with our DFT code for their energies, our DFT code for the band edges and the permittivity, and pydefect 0.10.1 for the correction", "known_error": "Twenty donors' levels were 0.15 eV from measured ones on average, but the seven deeper than 0.1 eV were 0.4 off and the worst 1.4; formation energies were 0.5 eV off for Schottky and Frenkel pairs, nearly all in halides, and a like calculation of neutral oxygen vacancies was 0.8 eV off. All those tests but the oxygen vacancies' had VASP's energies for the supercells, and not our DFT code's. The cells weren't relaxed again in our DFT code, which would usually change the energies only slightly. A capture's relaxation and emission peak are more sensitive to that."}, "notes": ["Charges from +1 to −3 were calculated, in a supercell of 96 atoms whose images lie 10.1 Å apart. There, at one mean-value k-point, away from Γ, VASP relaxed 19 defect structures with PBEsol, and then, with r²SCAN+rVV10, the best at each charge that the defect held. A relaxation stops, often at its first step in the second functional, once it is predicted to gain under 4 meV more in the first or 8 meV in the second, and that gain is counted. One that runs out of steps may have up to 50 meV left. The size correction (after Kumagai and Oba) uses a static permittivity of 8.9 to 12.7 by axis.", "The remaining notes are on the crystal's structure and ground state.", "The gap in r²SCAN+rVV10 is typically 20 to 30% too narrow, by our tests."], "structure": {"cell": {"a": 4.497, "c": 4.67}, "sites": [["Sn", "1a", 0, 0, 0], ["B", "2b", "1/3", "2/3", 0.4104], ["O", "3c", 0.3924, 0, 0.3059], ["F", "2b", "1/3", "2/3", 0.7148]], "relaxed_in": "r²SCAN+rVV10", "starting_structure": "a calculated one from the Open Quantum Materials Database"}, "values": {"host_band_gap_eV": 5.8, "stable_charges": [1, 0, -3], "further_charges_may_be_stable": true, "transition_levels": [{"charges": "+1/0", "above_valence_band_eV": 3.54, "below_conduction_band_eV": 2.27}, {"charges": "0/-3", "above_valence_band_eV": 4.3, "below_conduction_band_eV": 1.5}], "formation_energy_with_fermi_level_at_valence_band_top_eV": {"+1": -1.78, "0": 1.75, "-1": 6.1, "-2": 10.37, "-3": 14.67}, "formation_energy_with_fermi_level_in_mid_gap_eV": 1.12, "growth_for_these_energies": {"favours_the_defect": "most", "chemical_potentials_from_elements_at_0_K_eV": {"Sb": 0.0, "Sn": -0.93}, "in_equilibrium_with": ["elemental Sb", "solid B₂O₃ from the Materials Project", "solid SbF₃ from the Materials Project"]}, "unpaired_electrons": {"+1": 0, "0": 1, "-3": 0}, "capture_of_a_carrier": {"charge_before": 0, "captures": "hole", "zero_phonon_line_eV": 3.54, "relaxation_energy_eV": 1.55, "mean_phonon_energy_meV": 61, "huang_rhys_factor": 25.3, "classical_barrier_to_nonradiative_capture_eV": 0.64, "emission_peak_if_radiative_eV": 1.99, "emission_width_at_300_K_eV": 0.8}}, "ground_state": {"method": "r²SCAN+rVV10", "program": "our DFT code", "energy_above_hull_meV_per_atom": 0, "magnetic_order": "none"}, "notes_on_the_results": {"notes": ["Aligned by the mean electrostatic potential, HSE06's valence-band top lies 0.50 eV below r²SCAN+rVV10's, and its conduction-band bottom 0.32 eV above r²SCAN+rVV10's, whose gap is 4.99 eV with the supercell's settings. These values leave out spin–orbit coupling, which narrows the ground state's gap by 0.05 eV. Unless it is said below, a deep level stays put while those edges move, so its depth changes by that edge's shift.", "The formation energies and levels are from single points in our DFT code with r²SCAN+rVV10, at the same k-point, on the structures that VASP relaxed: the perfect cell's and the defect's at charges of +1, 0, −1, −2 and −3. The elements' energies are our DFT code's too, as the chemical potentials are. The structures, the spins, the orbitals that decide which states count and the relaxation that follows a capture are VASP's. So are r²SCAN's own gap and band edges above, and the energy by which the perfect crystal traps a carrier, which therefore compares only roughly with the energies here.", "The level (0/−3) takes more than one electron at once, but there the charge −1 lies 0.05 eV higher and −2 lies 0.01 eV higher, so near that a negative U isn't shown.", "At a charge of +1, it has 3 O at 2.10 Å, where Sn had 3 O at 2.27 Å. At a charge of 0, with one unpaired electron and 74% of the atoms' spin on one Sb, it has 2 O at 2.15 Å, where Sn had 3 O at 2.27 Å (of which 1 O is now 2.63 Å away). At a charge of −3, it has 1 O at 2.21 Å and 2 F at 2.36 to 2.68 Å, where Sn had 3 O at 2.27 Å (of which 2 O are now 2.89 to 3.17 Å away), and lies 1.1 Å off the site, and 2 Sn atoms have moved 0.6 to 0.8 Å towards the defect's site.", "At a charge of −1 it or the atoms near it can rearrange, but the best such structure that was found misses being stable by 0.05 eV where it comes nearest: it has 2 O at 2.18 Å and 2 F at 2.58 Å, where Sn had 3 O at 2.27 Å (of which 1 O is now 3.02 Å away), and lies 0.8 Å off the site.", "At a charge of 0 the defect can capture a hole from the valence-band top, which frees 3.54 eV. The atoms then move, by 4.6 amu^½ Å in mass-weighted distance, and give 1.55 eV to phonons, so the emission peaks at 1.99 eV. Of that relaxation, 0.42 eV is the correction for the cell's size, mostly for the ions' polarisation beyond it. The motion and its forces are only those within the cell. By the forces that set off that motion, the phonons' mean energy is 61 meV, and so the Huang–Rhys factor is 25. That makes the band 0.73 eV wide at half its height in the cold, and 0.80 eV at 300 K. The two states' parabolas cross 0.64 eV up, which is the classical barrier to capture without light. Any error in HSE06's gap passes into these energies. Stiff modes rule the phonons' mean energy, so the Huang–Rhys factor is a lower bound. The hole is taken from its band's edge, though by this method it first traps itself in this crystal, by 0.83 eV, which would lower the zero-phonon line by as much. In our tests in GaN, this method's emission peaks were 0.15 to 0.9 eV too low.", "F₂ and O₂ are taken as no richer than at 1000 K and 1 bar, and all else is at 0 K. With the Fermi level less than 1.78 eV above the valence-band top, or less than 0.91 eV below the conduction-band bottom, its energy is below zero, so it would form until it had pushed the Fermi level back.", "No charge more positive than +1 was calculated, so this Sb was never pentavalent, and a level may be missing low in the gap. Only the nearest neighbours are listed, so longer bonds may be left out. HSE06 often makes so wide a gap too narrow, by a few tenths of an eV or, in the widest, by over 2 eV, so levels may lie further from one edge or both than is given, and one just inside the true gap may be missed. The edges' error also passes into the formation energies of charged states, and of those with a shallow or localised carrier."]}, "run_times": {"this_property": ["Our DFT code, r²SCAN single point (8 atoms, 5×5×5 k-mesh): 3 s on 4 vCPUs (Intel Xeon 6975P-C).", "Our DFT code, r²SCAN single point (8 atoms, 648 k-points): 11 s on 4 vCPUs (Intel Xeon).", "Our DFT code, r²SCAN single point with band energies, 3 runs (8 atoms): from 6 s (5×5×5 k-mesh, bands at 24 k-points) to 11 s (5×5×5 k-mesh, bands at 108 k-points) on 4 vCPUs (Intel Xeon), summing to 24 s.", "Our DFT code, HSE06 single point with band energies (8 atoms, 81 k-points, bands at 3 k-points): 16 s on 16 vCPUs (Intel Xeon).", "Our DFT code, r²SCAN DFPT Γ-point phonons, permittivity and Born charges with their ground state (8 atoms, 5×5×5 k-mesh, further k-points of its own for the field's response): 33 s on 4 vCPUs (Intel Xeon).", "pydefect, finite-size charge corrections, 22 runs: 2 to 4 s each on 4 vCPUs, summing to 55 s.", "Our DFT code, r²SCAN+rVV10 single point, 6 runs (96 atoms, 1 k-point): from 39 s to 71 s (spin-polarised) on 4 vCPUs (Intel Xeon), summing to 5.2 min.", "Our DFT code, r²SCAN+rVV10 single point with band energies (8 atoms, 294 k-points, bands at 4 k-points): 10 s on 4 vCPUs (Intel Xeon).", "Its runs, timed or not, include those on the perfect crystal, and any on an element, but not those behind its hull of competing phases."]}}